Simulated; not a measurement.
{"formula": "PrMo6S8", "space_group": "R-3", "property": "optical response and colour of a metal", "method": {"name": "r²SCAN", "program": "our DFT code", "known_error": "In our tests on 21 metals, its reflectance near 633 nm missed the measured one by 4 percentage points in the median, but by 19 to 28 in copper, TiN and AuAl₂, and in an earlier test by 38 in VN."}, "notes": ["The spectrum is that of independent particles, without local fields or spin–orbit coupling. The free electrons' damping isn't calculated, but taken as 0.1 eV. The transitions between bands are smeared by 0.1 eV, and their lifetimes, which would smooth peaks and dips, are left out.", "A reflectance is a flat surface's at normal incidence, and the colour is that of its mirror reflection in daylight. They and ε are means over polarisations. The film is free-standing and has that mean ε, and the sunlight is AM1.5G. The sphere is far smaller than the wavelength, and a value for a range is a mean over photon energy.", "The 4f electrons of Pr are held in the core, so every transition from or to them is missing.", "The lowest plasmon is taken as the first energy at which ε₁ rises through zero with an ε₂ under 2, or under 5 if that zero is sharp. The strongest peak of energy loss can lie far higher. Over 8 eV ε₁ often grazes zero, so the plasmon can be many eV wide, and another zero could have counted. Its energy hasn't been tested against measurement.", "The remaining notes are on the crystal's structure and ground state.", "Pr is calculated as trivalent, with its 4f electrons held in the core, so their moment and levels are left out. Its PAW file is pslibrary's, regenerated with an added f projector that was set by agreement with VASP."], "values": {"unscreened_plasma_energy_of_free_electrons_eV": 1.41, "least_unscreened_plasma_energy_over_polarisations_eV": 1.02, "polarisation_of_plasmon_and_onset": "along c", "lowest_plasmon_eV": 20.08, "interband_onset_eV": null, "reflectance_percent": {"450 nm": 41, "550 nm": 44, "633 nm": 44, "650 nm": 44}, "permittivity_at_633_nm": {"ε1": 19, "ε2": 12}, "interband_ε2": {"0.5 eV": 6.4, "0.75 eV": 3.0, "1 eV": 2.4, "1.25 eV": 1.5, "1.5 eV": 5.2, "2 eV": 12, "3 eV": 14, "5 eV": 11}, "colour_CIELAB": {"L*": 72, "a*": -1, "b*": 2, "C*": 2}, "sunlight_absorbed_by_an_opaque_piece_percent": 61, "daylight_through_a_10_nm_film_percent": 28, "width_of_hyperbolic_range_eV": 0.0, "absorption_of_a_small_sphere_in_water_um2_per_um3": {"400 to 700 nm": 7.5, "700 to 1350 nm": 1.2}, "mean_interband_ε2_from_800_to_2500_nm": 3.1}, "structure": {"cell": {"a": 9.179, "c": 11.523}, "sites": [["Pr", "3a", 0, 0, 0], ["Mo", "18f", 0.0156, 0.1739, 0.4042], ["S", "6c", 0, 0, 0.2439], ["S", "18f", 0.0025, 0.3761, 0.2507]], "relaxed_in": "r²SCAN", "starting_structure": "a calculated one from the Materials Project"}, "ground_state": {"method": "r²SCAN", "program": "our DFT code", "energy_above_hull_meV_per_atom": 0, "magnetic_order_without_4f_moments": "none"}, "notes_on_the_results": {"notes": ["The free electrons' plasma energy is 1.41 eV (1.0 across c and 2.0 along c). The plasmon is given for light polarised along c, where the crystal conducts best. That polarisation's ε₁ first rises through zero at 0.51 eV, but with an ε₂ of 5.8 that is too damped to count as a plasmon. The lowest zero that is sharp, or has little loss, is the plasmon at 20.08 eV.", "Up to 8 eV, the mean ε₂ of the transitions between bands has a local peak of 15 at 3.6 eV. For light polarised along c, the ε₂ of the transitions between bands is already over 1 at 0.3 eV, the lowest energy that is looked at, so no onset is given. A clear window, in which it stays under 1 just above the plasmon, is looked for only where the plasmon lies under 5 eV.", "At 633 nm, depending on the polarisation, it reflects 46% across c and 41% along c, a contrast of 4 points by the unrounded values.", "The absorption of a small sphere of it in water has no strong, clear peak between 0.5 and 5 eV, but rises to 38 μm² per μm³ by 5 eV. The sphere's plasmon needs ε₁ near −3.5 and a small ε₂.", "From 5.21 eV to 5.88 eV, ε₁ is negative for one polarisation and positive for another, and that is the widest of several such stretches. But to count as hyperbolic it has to be larger in size than ε₂ in both, and no such range is 0.05 eV wide. Within that stretch it comes nearest at 5.40 eV, where ε is 1.3 + 11i across c and −1.2 + 11i along c.", "The remaining notes are on the crystal's structure and ground state.", "The ground state's Fermi level lies about 0.2 eV below a gap of about 1.0 eV, with 1 hole between them for every 15 atoms."]}, "run_times": {"this_property": ["Our DFT code, r²SCAN single point with independent-particle optics (15 atoms, 250 k-points, 117 empty bands): 61 min on 16 vCPUs (AMD EPYC)."]}}